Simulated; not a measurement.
{"formula": "RbEuBr3", "space_group": "I4/mcm", "property": "a calculation that gave no result", "of": {"calculation": "magnetocrystalline anisotropy", "settings": {"functional": "r2SCAN", "self-consistent": true}}, "method": {"name": "magnetocrystalline anisotropy, for the crystal as relaxed in r²SCAN+rVV10", "program": "dft"}, "notes": ["The remaining notes are on the crystal's structure and ground state.", "r²SCAN can make the volume of a compound of divalent Eu 5% too small.", "r²SCAN puts europium's filled 4f states too high, so the real gap may be much wider than r²SCAN's.", "r²SCAN+rVV10 can choose the wrong magnetic order, or give one to a crystal that really has none."], "caution": "The crystal's structure or ground state is in some doubt; see the notes after the results.", "structure": {"cell": {"a": 7.978, "c": 11.872}, "sites": [["Rb", "4b", 0, 0.5, 0.25], ["Eu", "4c", 0, 0, 0], ["Br", "4a", 0, 0, 0.25], ["Br", "8h", 0.1701, 0.6701, 0]], "relaxed_in": "r²SCAN+rVV10", "starting_structure": "a calculated one, made by putting other elements into a structure from the Materials Project or the Crystallography Open Database and relaxing it with the learned potential PET-OMat"}, "ground_state": {"method": "r²SCAN+rVV10", "program": "dft", "energy_above_hull_meV_per_atom": 51, "magnetic_order": "ferromagnetic", "kind_of_order_is_decided_in_this_method": false}, "notes_on_the_results": {"notes": ["The anisotropy is not settled, since the spins' response to spin–orbit coupling comes out unstable. An unstable response may be the method's fault, or the calculated collinear order may be no minimum.", "The remaining notes are on the crystal's structure and ground state.", "Another structure of this formula, one built by analogy with a form of RbCaBr₃, in space group Pnma, lies 20 meV per atom below the crystal.", "The magnetic order is undecided, since the lowest states are too close to rank with confidence.", "The gap depends on the order: in r²SCAN+rVV10 and on the same k-points, another state, with opposed spins and no net moment, has a gap that is 0.06 eV wider."]}, "run_times": {"this_calculation": ["r²SCAN single point with force-theorem magnetic anisotropy, stopped by an error, 3 runs (10 atoms, 75 k-points, spin-polarised): 16 to 79 s each on 16 vCPUs, summing to 1.9 min."]}}